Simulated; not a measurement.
{"material": "anatase TiO₂, as a (001) film at +0.5% biaxial strain", "wanted": "its permittivity, soft modes and gap, as a capacitor's dielectric", "series": ["anatase TiO₂, as a (001) film under biaxial strain: the strain changes", "anatase TiO₂, as a (hkl) film at +0.5% biaxial strain: the film's plane changes"], "method": "Plane-wave PAW DFT in VASP 6.6.1 (a patched build, r10), at 0 K and without spin, in a neutral periodic cell, Ti₈O₁₆. It has a cutoff of 600 eV, mostly the GW potentials, a correction for Pulay stress, and 8 k-points, moved a quarter of a step off Γ. The learned potential PET-MAD searched for distortions from 33 shaken starts, and PBEsol relaxed its lowest minimum. Each functional relaxed the atoms and the lattice itself, and went on downhill wherever a vibration at Γ was unstable, alone or with a strain, whose stiffness was taken from the learned potential. So only distortions with this cell's period were tried. The film is a bulk cell with no surfaces, which can stretch and shear out of its plane. Its strain is counted from the stress-free cell's lattice in the same functional, made tetragonal at its own volume, and is positive in tension. Force constants are by central differences: along all 69 directions in PBEsol, and along the soft and polar ones (15 in r²SCAN+rVV10 and 15 in the LDA) in the others, with PBEsol's between the rest. Optical permittivities and Born charges are by perturbation theory, which VASP doesn't have for meta-GGAs. So each permittivity that is labelled r²SCAN+rVV10 has that functional's structure and forces, but PBEsol's optical part and Born charges on that structure. For fields of 1 MV/cm, the atoms are relaxed at fixed strain under the field's forces on their zero-field Born charges, with the symmetry that the field leaves. Gaps are on a finer mesh through Γ. A hybrid's is for the r²SCAN+rVV10 structure, as PBEsol's gap there plus the hybrid's change from it on a coarse mesh. The dielectric-dependent hybrid is PBE0 with its share of exact exchange set to 1 over PBEsol's mean optical permittivity there.", "definitions": "Permittivities are relative and at fixed strain, for one domain with classical ions at 0 K, and have no part from moving walls, hopping defects or carriers. a, b and c are the conventional axes of the ideal anatase structure, as this cell deforms them. Where it shears them, values along a, b and c are along the three perpendicular directions that lie nearest to them. A mean is a third of the trace. A numerical range is for every force constant being 0.1 eV/Å² stiffer or softer, and a permittivity is given as over a value where a direction that carries a dipole is too flat to resolve. The permittivity between two fields is the change in electric displacement over the change in field, each applied to the relaxed cell. An axis's soft mode is the lowest transverse vibration that gives at least a tenth of the ions' permittivity along it, or else the one that gives most. Where several give about a tenth, a slight change in the forces can change which that is. Even with no strain, a film's plane can split equal vibrations, and so their share. A negative frequency is an imaginary one. A polar distortion is one that allows a polarisation which the ions on their ideal sites wouldn't, and may be only a dopant's off-centring. Shifts are from the nearest ideal sites, less the anions' mean shift. Their polarisation has no part from the electrons, and includes that of the atoms that move around a dopant or vacancy, which isn't ferroelectricity. Space groups hold within 0.012 Å, and coordinations are Hoppe's effective ones. A cell's framework is the bonds of the cations on Ti's sites, up to 1.3 times each one's mean length. The cell counts as its phase while it keeps most of the ideal framework's bonds, gains few others, and keeps roughly its shape, so it may be tilted, distorted, or rebuilt around a dopant.", "known_errors": ["Against measurements, where the first method is judged by marks that were set beforehand. In these checks alone, a cell with any polar distortion counts as having a 1/ε of 0, since none of the measured crystals is ferroelectric.", "1/ε of rutile, anatase, SnO₂ and GeO₂ at room temperature, in r²SCAN+rVV10, PBEsol and the LDA: 7 values are off by a mean 27%, 31% and 21%, or with signs −23%, −31% and −19% (mark 20%). That misses.", "1/ε of rutile, titanates and BaZrO₃ under 50 K, in r²SCAN+rVV10, PBEsol and the LDA: 6 values are off by a mean 32%, 49% and 31%, or with signs −27%, −49% and −2.7% (mark 20%). That misses.", "1/ε between undoped oxides or their axes, in r²SCAN+rVV10, PBEsol and the LDA: 20 changes are off by 23%, 24% and 26% of their mean size (mark 50%); the sign is right in 20, 20 and 20 of 20 (mark 80%). That passes. Scored again afterwards, with each polar cell's own permittivity: 20 changes are off by 24%, 26% and 26% of their mean size; the sign is right in 20, 19 and 20 of 20.", "Anatase's soft mode under strain, with no measurement on strained rutile, in r²SCAN+rVV10, PBEsol and the LDA: 3 changes are off by 113%, 121% and 62% of their mean size (mark 50%); the sign is right in 3, 3 and 3 of 3 (mark 100%). That misses.", "SrTiO₃'s permittivity between ±1 MV/cm at room temperature, from a fit that is probably extrapolated, and which of two directions in rutile a field lowers more, in r²SCAN+rVV10, PBEsol and the LDA: 1 value is off by 39%, 54% and 17%, or with signs 39%, 54% and 17% (mark 30%); the sign is right in 1, 1 and 1 of 1 (mark 100%). That misses.", "Undoped oxides' soft modes at room temperature, in r²SCAN+rVV10, PBEsol and the LDA: 11 values are off by a mean 17%, 27% and 15%, or with signs −14%, −27% and −9% (mark 15%). That misses.", "Lattice constants from rutile to RuO₂, IrO₂ and SnO₂, in r²SCAN+rVV10, PBEsol and the LDA: 6 changes are off by 10%, 17% and 16% of their mean size (mark 20%); the sign is right in 6, 6 and 6 of 6 (mark 100%). That passes.", "Undoped oxides' lattice constants at room temperature, in r²SCAN+rVV10, PBEsol and the LDA: 12 values are off by a mean 0.2%, 0.3% and 1.2%, or with signs −0.2%, −0.3% and −1.2% (mark 0.5%). That passes.", "Undoped oxides' optical permittivity, which for the first method is PBEsol's on its structure, in r²SCAN+rVV10, PBEsol and the LDA: 7 values are off by a mean 15%, 16% and 15%, or with signs 15%, 16% and 15% (mark 10%). That misses.", "Undoped oxides' gaps, mostly optical ones, in HSE06, the dielectric-dependent hybrid, r²SCAN+rVV10, PBEsol and the LDA: 18 values are off by a mean 8%, 6%, 29%, 42% and 40%, or with signs −2.6%, 3.0%, −29%, −42% and −40% (mark 10%); 11 changes are off by 38%, 20%, 38%, 48% and 43% of their mean size (mark 50%); the sign is right in 10, 11, 10, 9 and 10 of 11 (mark 80%). That passes.", "A ferroelectric cell's permittivity is that of one frozen domain. So a dopant or strain that makes it more polar can lower it here, and yet raise it at room temperature, by bringing the Curie point nearer. No such permittivity has a check against measurements.", "A finer k-mesh moved a soft mode's force constant by up to 0.1 eV/Å² in rutile, anatase and SrTiO₃, which is about 3% of a permittivity of 100, and 30% of one of 1,000. Equivalent axes can differ by as much. Four cases were repeated whole on finer meshes, which moved their gaps by under 1%.", "In the first 63 repeats in Quantum ESPRESSO, with other potentials, PBEsol's 1/ε differed by a median 3%. Soft crystals differed more: KTaO₃'s permittivity was about 330 here and 2,500 there, and BaO's 109 and 75.", "The learned potential slightly favours polar forms. Of the first 135 cells that were searched again from another seed, two ended lower, by 1 and 4 meV per formula unit. "], "static_permittivity_normal_to_the_film": {"r²SCAN+rVV10": 27.5, "PBEsol": 29.4, "LDA": 27.3}, "static_permittivity_along_a_b_c": {"r²SCAN+rVV10": [65.2, 65.2, 27.5], "PBEsol": [72.1, 72.1, 29.4], "LDA": [59.3, 59.3, 27.3]}, "mean_static_permittivity": {"r²SCAN+rVV10": 52.6, "PBEsol": 57.9, "LDA": 48.6}, "optical_permittivity_along_a_b_c": {"PBEsol on the r²SCAN+rVV10 structure": [6.89, 6.89, 6.32], "PBEsol": [6.87, 6.87, 6.31], "LDA": [6.91, 6.91, 6.32]}, "normal to the film": {"static_permittivity's_numerical_range": {"r²SCAN+rVV10": [27.4, 27.7], "PBEsol": [29.2, 29.6], "LDA": [27.1, 27.4]}, "permittivity_between_fields_of_±1_MV_per_cm": {"r²SCAN+rVV10": 27.6, "PBEsol": 29.4, "LDA": 27.3}, "polarisation_gained_in_each_field_uC_per_cm2": {"r²SCAN+rVV10": [2.35, 2.35], "PBEsol": [2.52, 2.52], "LDA": [2.33, 2.33]}, "energy_stored_in_each_field_J_per_cm3": {"r²SCAN+rVV10": [1.16, 1.16], "PBEsol": [1.26, 1.26], "LDA": [1.19, 1.19]}}, "soft_mode_along_a_b_c_per_cm": {"r²SCAN+rVV10": [228, 228, 344], "PBEsol": [214, 214, 330], "LDA": [232, 232, 350]}, "its_share_of_the_ions'_permittivity": {"r²SCAN+rVV10": [0.86, 0.86, 1.0], "PBEsol": [0.86, 0.86, 1.0], "LDA": [0.8, 0.8, 1.0]}, "the_cell's_lowest_and_highest_optical_vibration_per_cm": {"PBEsol": [68, 798]}, "gap_eV": {"r²SCAN+rVV10": 2.49, "PBEsol": 2.09, "LDA": 2.06, "HSE06": 3.64, "dielectric-dependent hybrid": 3.44}, "dielectric-dependent_hybrid's_share_of_exact_exchange": 0.149, "space_group": {"r²SCAN+rVV10": "I4_1/amd", "PBEsol": "I4_1/amd", "LDA": "I4_1/amd"}, "a_b_c_A": {"r²SCAN+rVV10": [3.794, 3.794, 9.459], "PBEsol": [3.789, 3.789, 9.481], "LDA": [3.761, 3.761, 9.388]}, "angles_deg": {"r²SCAN+rVV10": [90.0, 90.0, 90.0], "PBEsol": [90.0, 90.0, 90.0], "LDA": [90.0, 90.0, 90.0]}, "volume_per_formula_unit_A3": {"r²SCAN+rVV10": 34.04, "PBEsol": 34.02, "LDA": 33.2}, "mean_polar_shift_of_Ti_along_a_b_c_A": {"r²SCAN+rVV10": [0.0, 0.0, 0.0], "PBEsol": [0.0, 0.0, 0.0], "LDA": [0.0, 0.0, 0.0]}, "as_a_film": {"normal_along_a_b_c": [0.0, 0.0, 1.0], "mean_stress_in_the_plane_GPa": {"r²SCAN+rVV10": 1.6, "PBEsol": 1.4, "LDA": 1.5}, "energy_over_the_stress-free_cell_meV_per_formula_unit": {"r²SCAN+rVV10": 1.7, "PBEsol": 1.4, "LDA": 1.6}}, "what_explains_them_in_r²SCAN+rVV10": {"by_element": {"Ti": {"mean_bond_A": 1.949, "shortest_bond_A": 1.936, "coordination": 6.0, "largest_shift_A": 0.0, "mean_PBEsol_born_charge_along_a_b_c_e": [6.55, 6.55, 5.77]}, "O": {"largest_shift_A": 0.01, "mean_PBEsol_born_charge_along_a_b_c_e": [-3.27, -3.27, -2.89]}}, "framework's_bonds": {"ideal": 48, "lost": 0, "new": 0}, "valence_edge": {"over_the_mean_potential_at_the_oxygen_cores_eV": 122.29, "elements'_shares": {"O": 0.97}}, "conduction_edge": {"over_the_mean_potential_at_the_oxygen_cores_eV": 124.79, "elements'_shares": {"Ti": 0.98}}}, "changes": {"from": "anatase TiO₂, as a (001) film at 0% biaxial strain", "1000 over the static permittivity normal to the film": {"r²SCAN+rVV10": 0.3, "PBEsol": 0.2, "LDA": 0.2, "methods_agree_on_the_sign": "too close to tell"}, "1000 over the mean static permittivity": {"r²SCAN+rVV10": -1.9, "PBEsol": -1.9, "LDA": -1.8, "methods_agree_on_the_sign": "yes"}, "the permittivity between fields of ±1 MV/cm normal to the film": {"r²SCAN+rVV10": -0.2, "PBEsol": -0.2, "LDA": -0.1, "methods_agree_on_the_sign": "too close to tell"}, "the gap, in eV": {"r²SCAN+rVV10": -0.06, "PBEsol": -0.05, "LDA": -0.05, "HSE06": -0.05, "dielectric-dependent hybrid": -0.06, "methods_agree_on_the_sign": "yes"}}, "r²SCAN+rVV10_structure": {"cell_A": [[3.794, 3.794, 0.0], [3.794, -3.794, 0.0], [0.0, 0.0, -9.459]], "fractional_positions": {"Ti": "0.0000 0.5000 0.5000; 0.5000 0.0000 0.5000; 0.2500 0.2500 0.2500; 0.0000 0.0000 0.0000; 0.2500 0.7500 0.7500; 0.7500 0.2500 0.7500; 0.7500 0.7500 0.2500; 0.5000 0.5000 0.0000", "O": "0.0000 0.5000 0.2911; 0.0000 0.5000 0.7089; 0.0000 0.0000 0.7911; 0.5000 0.0000 0.2911; 0.2500 0.2500 0.0411; 0.2500 0.2500 0.4589; 0.5000 0.0000 0.7089; 0.0000 0.0000 0.2089; 0.2500 0.7500 0.5411; 0.2500 0.7500 0.9589; 0.5000 0.5000 0.7911; 0.7500 0.2500 0.5411; 0.7500 0.7500 0.0411; 0.7500 0.7500 0.4589; 0.7500 0.2500 0.9589; 0.5000 0.5000 0.2089"}}, "run_times": ["a search with the learned potential PET-MAD, 2 runs (24 atoms): 56 to 60 s each on 16 vCPUs (AMD EPYC).", "PBEsol relaxation in VASP, 4 runs (24 atoms): 108 to 194 s each on 16 vCPUs (AMD EPYC, Intel Xeon).", "PBEsol forces on displaced atoms in VASP, 2 runs (24 atoms): 458 to 558 s each on 16 vCPUs (AMD EPYC).", "r²SCAN+rVV10 relaxation in VASP, 2 runs (24 atoms): 640 to 710 s each on 16 vCPUs (AMD EPYC, Intel Xeon).", "PBEsol permittivity and Born charges by perturbation theory in VASP, 3 runs (24 atoms): 525 to 1,005 s each on 16 vCPUs (AMD EPYC).", "r²SCAN+rVV10 forces on displaced atoms in VASP, 2 runs (24 atoms): 888 to 898 s each on 16 vCPUs (AMD EPYC).", "r²SCAN+rVV10 relaxation under constant forces in VASP (24 atoms): 515 s on 16 vCPUs (AMD EPYC).", "r²SCAN+rVV10 levels on a fine mesh in VASP (24 atoms): 465 s on 16 vCPUs (AMD EPYC).", "PBEsol relaxation under constant forces in VASP (24 atoms): 135 s on 16 vCPUs (AMD EPYC).", "PBEsol levels on a fine mesh in VASP, 3 runs (24 atoms): 248 to 258 s each on 16 vCPUs (AMD EPYC).", "LDA relaxation in VASP, 2 runs (24 atoms): 131 to 190 s each on 16 vCPUs (AMD EPYC, Intel Xeon).", "LDA forces on displaced atoms in VASP, 2 runs (24 atoms): 302 to 315 s each on 16 vCPUs (AMD EPYC).", "LDA permittivity and Born charges by perturbation theory in VASP (24 atoms): 1,018 s on 16 vCPUs (AMD EPYC).", "LDA relaxation under constant forces in VASP (24 atoms): 110 s on 16 vCPUs (AMD EPYC).", "LDA levels on a fine mesh in VASP (24 atoms): 311 s on 16 vCPUs (AMD EPYC).", "HSE06 single point in VASP, 2 runs (24 atoms): 485 to 501 s each on 32 vCPUs (AMD EPYC, Intel Xeon).", "dielectric-dependent hybrid single point in VASP (24 atoms): 665 s on 32 vCPUs (AMD EPYC)."]}